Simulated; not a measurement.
{"formula": "Th2OsPt3Si4", "space_group": "P-4m2", "property": "Mössbauer parameters", "of": {"nucleus": "189Os"}, "method": {"name": "r²SCAN", "program": "dft", "known_error": "These runs use's own PAW data, which differ from the ground state's."}, "notes": ["The parameters are for atoms at rest. Velocities are for the γ ray of 36.2 keV. The coupling is eQVzz, for the ground level's tabulated quadrupole moment Q of +860 mb (Stone, IAEA, INDC(NDS)-0833, 2021).", "The isomer shift is against a source of ¹⁸⁹Ir, from the density at the nucleus by a straight line that is fitted to the measured shifts of 5 sites. So few sites, none of them in an alloy, make the known error itself unsure, and three of them are complex ions, which we calculated in salts of our own choice. We haven't compared this nucleus's calculated couplings with measured ones.", "Spin–orbit coupling is left out, which can move the gradients at and beside Th, Os and Pt. In our tests it moved some heavy elements' by next to nothing, and Bi's in Bi₂Se₃ by over half."], "structure": {"cell": {"a": 4.2, "c": 9.999}, "sites": [["Th", "2g", 0, 0.5, 0.2486], ["Os", "1a", 0, 0, 0], ["Pt", "1b", 0.5, 0.5, 0], ["Pt", "2g", 0, 0.5, 0.6219], ["Si", "1c", 0.5, 0.5, 0.5], ["Si", "1d", 0, 0, 0.5], ["Si", "2g", 0, 0.5, 0.869]], "relaxed_in": "r²SCAN", "starting_structure": "a calculated one from the Alexandria database"}, "values": {"sites": {"Os": {"isomer_shift_mm_per_s": 0.33, "quadrupole_coupling_mm_per_s": -22.01, "Vzz_1e21_V_per_m2": -30.9, "asymmetry": 0, "Vzz_axis": "along c"}}}, "ground_state": {"method": "r²SCAN", "program": "dft", "energy_above_hull_meV_per_atom": 0, "magnetic_order": "none"}, "notes_on_the_results": {"notes": ["By Löwdin's projections in the DFT code, Os's d orbitals hold 7.16 electrons, and dxy + dx²−y² − (dxz + dyz)/2 − dz² is −0.16, with z along the axis of Vzz. These counts move charge from anions to cations, so they compare only between sites with like neighbours, and to about 0.03 electron. A positive imbalance makes Vzz more positive, but uneven p orbitals, which aren't counted, often outweigh it."]}, "run_times": {"this_property": ["r²SCAN single point with electric field gradients (10 atoms, 2,250 k-points): 3.1 min on 4 vCPUs (Intel Xeon).", "r²SCAN single point with electric field gradients on a coarser k-mesh as a check (10 atoms, 1,024 k-points): 89 s on 4 vCPUs (Intel Xeon).", "r²SCAN single point (10 atoms, 486 k-points): 55 s on 4 vCPUs (Intel Xeon).", "Together these used 22 vCPU-minutes."]}}